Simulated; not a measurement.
{"reaction": "HfCpF3 → HfCpF2 + F", "what": "Loss of F from (cyclopentadienyl)trifluorohafnium as a radical, in the gas", "ligands": {"Cp": "cyclopentadienyl"}, "about": "Each species is calculated as one uncharged molecule in vacuum, in its lowest form found, whatever its form in a real solid, liquid or vapour. Molecules are chosen to fill series, and some have never been made.", "series": ["Loss of F from MCpF3 as a radical, in the gas", "Loss of X from HfCpX3 as a radical, in the gas", "Loss of F from HfF3Z as a radical, in the gas", "Loss of F from HfFₙCp₄₋ₙ as a radical, in the gas"], "method": {"program": "The DFT code, in Gaussian basis sets, with all electrons and scalar relativity (X2C).", "structures": "Shapes, conformers and spins were searched with the learned potential OrbMol-v2. The lowest few of each spin were then relaxed in PBE0-D3(BJ), which also gave the harmonic vibrations. That used x2c-TZVPPall on C and H, and the energies' basis on other atoms.", "energies": "Single points on those structures, each with a search for lower electronic states, in x2c-TZVPPall (quadruple zeta from K on) with added diffuse functions, and with no counterpoise correction. Open shells are unrestricted, and so is a singlet where that lowers it. Each species has the spin that is lowest in ωB97M-V, which is the main method. ωB97M(2) is a double hybrid. Its second-order term can fail badly for a partly filled d shell, above all in the first row.", "CCSD(T)": "On restricted Hartree–Fock orbitals, in x2c-TZVPPall, plus MP2's change on going to x2c-QZVPPall with added diffuse functions. Hf to Hg instead have cc-pwCVTZ-PP and cc-pwCVQZ-PP, with core potentials. The valence is correlated, with any shells just under it, and the rest is frozen. It isn't extrapolated to a complete basis.", "thermal_terms": "An ideal gas at 1 bar, of rigid rotors with PBE0-D3(BJ)'s unscaled harmonic vibrations. The entropy of modes under about 100 cm⁻¹ is damped by Grimme's formula. Only one conformer counts, so entropies and free energies of floppy molecules are rough. All the methods share these terms, and the spin–orbit shift.", "charges_and_bond_orders": "Intrinsic charges and spin populations come from the DFT code's own form of intrinsic atomic orbitals, and bond orders are Wiberg–Mayer indices in similar orbitals.", "spin_orbit_coupling": "Its shift is that of self-consistent two-component PBE0, in a triple-zeta basis with spin–orbit core potentials on heavy atoms. A light degenerate radical has its first-order lowering instead, and a free F, Cl or Br atom has its hydride's shift plus that lowering (an atom's from the DFT code's built-in PBE atom)."}, "check_against_measurements": "This reaction counts as unchecked, as the check had too few cases like it. On 30 measured transition metals' bond enthalpies (nearly all to F, Cl or methyl, and none of them to Zr or Hf), ωB97M-V is off by a mean of 18 kJ/mol (4.8%), and passes the marks that were set beforehand.", "check_of_the_search": "Of 139 random reactions that were searched again, with 2.5 times the effort and other random starts, 0 of 263 species and 2 of 32 saddles came out over 4 kJ/mol lower. The largest fall in a barrier was 41 kJ/mol (13%). The reaction enthalpies moved by a mean of 0.1 kJ/mol (0.04%). That leaves out 1 whose repeat hadn't ended.", "products_less_reactants": {"enthalpy_at_298_K_kJ_per_mol": {"ωB97M-V": 650.8, "PBE0-D3(BJ)": 632.7, "r²SCAN-D4": 647.6, "ωB97M(2)": 646.7, "CCSD(T)": 656.6}, "agreement": "The 5 values agree on its sign. They span 24 kJ/mol, or 4% of ωB97M-V's.", "its_parts_kJ_per_mol": {"ωB97M-V electronic energy": 656.5, "spin–orbit shift": -1.9, "PBE0-D3(BJ) zero-point energy": -7.3, "heating to 298 K": 3.5}, "PBE0-D3(BJ)_entropy_at_298_K_J_per_mol_K": 145, "ωB97M-V_Gibbs_energy_at_1_bar_kJ_per_mol": {"298 K": 608, "500 K": 579, "700 K": 551}, "D3(BJ)_dispersion's_part_of_PBE0's_value_kJ_per_mol": 3.4}, "the_broken_bond_in_PBE0-D3(BJ)": {"ligand": "F", "distances_Å": {"Hf–F": 1.905}, "bond_order": 0.83, "relaxed_force_constant_N_per_m": 397, "ligand's_intrinsic_charge_e": -0.5, "ligand's_Bader_charge_e": -0.72, "electronic_energy_to_part_the_unrelaxed_fragments_kJ_per_mol": 669, "their_relaxation_afterwards_kJ_per_mol": {"the rest": -30, "the ligand": 0}}, "ceilings_on_the_rate": {"method": "A rough ceiling, as no path was searched: the equilibrium constant, times the rate at which the two products would rejoin if every collision of hard spheres 5 Å across did so, and at most kT/h. A barrier to rejoining, a change of spin or the need to line up makes the real rate lower, perhaps by powers of ten. It's the forward rate alone, in the high-pressure limit, so a small molecule at a reactor's pressure can be far slower, and a surface far faster. The rates aren't checked against measurements, and an error of 10 kJ/mol changes one 8-fold at 300 °C. The methods share their entropies, whose error can be tenfold too, and isn't in the spread.", "200 °C": {"log10_of_the_rate_per_s": {"ωB97M-V": -54.4, "PBE0-D3(BJ)": -52.4, "r²SCAN-D4": -54.0, "ωB97M(2)": -54.0, "CCSD(T)": -55.0}, "spread_across_methods_in_powers_of_ten": 2.6, "in_ωB97M-V": {"set_by": "the products' parting", "ΔH_kJ_per_mol": 651, "log10_of_the_prefactor_of_exp(−ΔH/RT)_per_s": 17.5}}, "300 °C": {"log10_of_the_rate_per_s": {"ωB97M-V": -41.9, "PBE0-D3(BJ)": -40.3, "r²SCAN-D4": -41.6, "ωB97M(2)": -41.6, "CCSD(T)": -42.5}, "spread_across_methods_in_powers_of_ten": 2.2, "in_ωB97M-V": {"set_by": "the products' parting", "ΔH_kJ_per_mol": 651, "log10_of_the_prefactor_of_exp(−ΔH/RT)_per_s": 17.4}}, "400 °C": {"log10_of_the_rate_per_s": {"ωB97M-V": -33.2, "PBE0-D3(BJ)": -31.8, "r²SCAN-D4": -32.9, "ωB97M(2)": -32.9, "CCSD(T)": -33.6}, "spread_across_methods_in_powers_of_ten": 1.9, "in_ωB97M-V": {"set_by": "the products' parting", "ΔH_kJ_per_mol": 651, "log10_of_the_prefactor_of_exp(−ΔH/RT)_per_s": 17.4}}}, "species": [{"species": "HfCpF3", "name": "(cyclopentadienyl)trifluorohafnium", "formula": "C5H5F3Hf", "spin": "singlet", "starts_relaxed": {"by the learned potential": 24, "by DFT, until clearly higher": 1}, "in_PBE0-D3(BJ)": {"bonds_to_the_centre": [{"ligand": "Cp", "count": 1, "binds": "by 5 of its 5 possible donor atoms", "distances_Å": {"Hf–C": [2.495, 2.5, 2.5, 2.501, 2.501]}, "sum_of_those_bonds'_orders": 1.14, "ligand's_intrinsic_charge_e": -0.32}, {"ligand": "F", "count": 3, "distances_Å": {"Hf–F": 1.905}, "bond_order": 0.83, "relaxed_force_constant_N_per_m": 397, "ligand's_intrinsic_charge_e": -0.5}], "angles_degrees": {"Cp–Hf–F": [113, 114], "F–Hf–F": [105]}, "centre's_charge_e": {"intrinsic": 1.81, "Bader": 2.65}, "dipole_moment_D": 3.38, "highest_filled_level_eV": -7.94, "orbital_gap_eV": 7.3, "zero_point_energy_kJ_per_mol": 237.3, "entropy_at_298_K_J_per_mol_K": 415, "strongest_harmonic_infrared_bands_[cm⁻¹,km/mol]": [[306, 26], [620, 174], [644, 167], [834, 165], [1043, 36]], "atoms_Å": "Hf 0.000 0.000 0.000; C -0.781 2.291 -0.631; C -1.376 1.394 -1.546; C -0.350 0.828 -2.334; C 0.879 1.366 -1.900; C 0.613 2.271 -0.847; H -1.299 2.861 0.125; H -2.430 1.170 -1.620; H -0.482 0.085 -3.105; H 1.856 1.115 -2.285; H 1.352 2.827 -0.290; F -1.044 0.242 1.575; F 1.785 -0.236 0.620; F -0.515 -1.702 -0.683"}}, {"species": "HfCpF2", "name": "(cyclopentadienyl)difluorohafnium", "formula": "C5H5F2Hf", "spin": "doublet", "⟨S²⟩_in_ωB97M-V": 0.752, "starts_relaxed": {"by the learned potential": 24, "by DFT, until clearly higher": 1}, "in_PBE0-D3(BJ)": {"bonds_to_the_centre": [{"ligand": "Cp", "count": 1, "binds": "by 5 of its 5 possible donor atoms", "distances_Å": {"Hf–C": [2.445, 2.485, 2.491, 2.499, 2.504]}, "sum_of_those_bonds'_orders": 1.25, "ligand's_intrinsic_charge_e": -0.36}, {"ligand": "F", "count": 2, "distances_Å": {"Hf–F": 1.906}, "bond_order": 0.84, "relaxed_force_constant_N_per_m": 389, "ligand's_intrinsic_charge_e": -0.49}], "angles_degrees": {"Cp–Hf–F": [123], "F–Hf–F": [114]}, "centre's_charge_e": {"intrinsic": 1.35, "Bader": 2.07}, "centre's_intrinsic_spin_population": 0.98, "dipole_moment_D": 2.8, "highest_filled_level_eV": -5.0, "orbital_gap_eV": 3.31, "zero_point_energy_kJ_per_mol": 230.0, "entropy_at_298_K_J_per_mol_K": 401, "strongest_harmonic_infrared_bands_[cm⁻¹,km/mol]": [[624, 155], [634, 59], [817, 71], [830, 48], [1037, 33]], "atoms_Å": "Hf 0.000 0.000 0.000; C -2.252 0.758 0.773; C -2.442 -0.521 0.191; C -2.153 -0.423 -1.181; C -1.744 0.909 -1.453; C -1.849 1.643 -0.243; H -2.399 1.005 1.813; H -2.752 -1.412 0.715; H -2.176 -1.234 -1.893; H -1.489 1.311 -2.421; H -1.600 2.685 -0.113; F 0.775 -1.679 -0.464; F 1.221 1.234 0.788"}}, {"species": "F", "name": "fluorine atom", "formula": "F", "smiles": "[F]", "spin": "doublet", "⟨S²⟩_in_ωB97M-V": 0.752}], "run_times": ["search over shapes, conformers and spins, with the learned potential OrbMol-v2, 2 runs (13 to 14 atoms): 46 to 48 s each on 4 vCPUs (AMD EPYC).", "PBE0-D3(BJ) relaxations and vibrations, in the DFT code, 2 runs (13 to 14 atoms): 322 to 454 s each on 8 vCPUs (AMD EPYC).", "single points in four functionals, with PBE0's charges and bond orders, in the DFT code, 2 runs (13 to 14 atoms): 154 to 272 s each on 8 vCPUs (AMD EPYC).", "PBE0-D3(BJ) relaxations and vibrations, in the DFT code (1 atoms): 4 s on 4 vCPUs (AMD EPYC).", "single points in four functionals, with PBE0's charges and bond orders, in the DFT code (1 atoms): 3 s on 4 vCPUs (AMD EPYC).", "PBE0 single points without and with spin–orbit coupling, in the DFT code (14 atoms): 17 s on 8 vCPUs (AMD EPYC).", "CCSD(T) in a triple-zeta basis, and MP2 in a quadruple-zeta one, in the DFT code (14 atoms): 678 s on 16 vCPUs (AMD EPYC).", "PBE0 single points without and with spin–orbit coupling, in the DFT code, 2 runs (2 to 13 atoms): 3 to 154 s each on 4 vCPUs (AMD EPYC).", "CCSD(T) in a triple-zeta basis, and MP2 in a quadruple-zeta one, in the DFT code, in which at least one calculation stopped for want of memory (13 atoms): 187 s on 16 vCPUs (AMD EPYC).", "CCSD(T) in a triple-zeta basis, and MP2 in a quadruple-zeta one, in the DFT code (13 atoms): 1,032 s on 32 vCPUs (AMD EPYC).", "CCSD(T) in a triple-zeta basis, and MP2 in a quadruple-zeta one, in the DFT code (1 atoms): 4 s on 4 vCPUs (AMD EPYC).", "PBE0-D3(BJ) single points of the two unrelaxed fragments, in the DFT code (13 atoms): 37 s on 4 vCPUs (AMD EPYC)."]}